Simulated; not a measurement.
{"series": "Ions by the loss of X from Te(vinyl)X, in the gas", "what_changes": "the ligand X", "about": "These values are gathered from the members' own records, and the series may have further members that aren't given here. A pair of members is compared in the methods that have both. The methods disagree on it if two put it in opposite orders, each by more than any stated margin, and it's otherwise too close to tell if one is within that margin. Signs are counted likewise. A percentage is null where the mean size is within the margin. Agreement between methods doesn't show that they're right.", "quantities": [{"quantity": "the threshold at 0 K of dissociative attachment, with the electron on what is lost, in eV", "methods_and_checks": ["A threshold is the least energy that an electron has to bring for the parts at rest, with no barrier or resonance calculated, and a negative one means that the step gives out energy. Single points in PySCF, in a triple-zeta basis with diffuse functions (quadruple zeta for CCSD(T)), on ωB97X-D3(BJ) structures, with a shared spin–orbit shift and, unless the value is vertical, zero-point energy. A member may never have been made. Each ion has the lowest form that any start reached. Other isomers weren't searched for, and may lie lower. Thresholds of attachment aren't checked against measurements."], "members": [{"member": "e⁻ + TeH(vinyl) → Te(vinyl) + H⁻ (X = H)", "ωB97M-V": 1.86, "PBE0-D3(BJ)": 2.0, "r²SCAN-D4": 1.92, "B2GP-PLYP-D3(BJ)": 2.07, "CCSD(T)": 1.94}, {"member": "e⁻ + TeMe(vinyl) → Te(vinyl) + CH3⁻ (X = Me)", "ωB97M-V": 2.14, "PBE0-D3(BJ)": 2.29, "r²SCAN-D4": 2.17, "B2GP-PLYP-D3(BJ)": 2.23, "CCSD(T)": 2.16}, {"member": "e⁻ + Te(vinyl)2 → Te(vinyl) + C2H3⁻ (X = vinyl, vinyl)", "ωB97M-V": 1.87, "PBE0-D3(BJ)": 2.06, "r²SCAN-D4": 1.96, "B2GP-PLYP-D3(BJ)": 2.02, "CCSD(T)": 1.94}, {"member": "e⁻ + Te(vinyl)Cl → Te(vinyl) + Cl⁻ (X = Cl)", "ωB97M-V": -1.01, "PBE0-D3(BJ)": -0.9, "r²SCAN-D4": -0.97, "B2GP-PLYP-D3(BJ)": -0.96, "CCSD(T)": -0.95}], "agreement": {"margin": 0.05, "all methods": {"on_each_member's_sign": {"agree": 4, "disagree": 0}, "on_each_pair's_order": {"agree": 5, "disagree": 0, "too_close_to_tell": 1}}, "PBE0-D3(BJ) against ωB97M-V": {"on_each_member's_sign": {"agree": 4, "disagree": 0}, "on_each_pair's_order": {"agree": 5, "disagree": 0, "too_close_to_tell": 1}, "mean_difference": 0.147, "mean_absolute_difference_as_percent_of_the_mean_size": 8.6, "mean_absolute_difference_in_changes_between_members_as_percent_of_their_mean_size": 2.6}, "r²SCAN-D4 against ωB97M-V": {"on_each_member's_sign": {"agree": 4, "disagree": 0}, "on_each_pair's_order": {"agree": 5, "disagree": 0, "too_close_to_tell": 1}, "mean_difference": 0.055, "mean_absolute_difference_as_percent_of_the_mean_size": 3.2, "mean_absolute_difference_in_changes_between_members_as_percent_of_their_mean_size": 2.1}, "B2GP-PLYP-D3(BJ) against ωB97M-V": {"on_each_member's_sign": {"agree": 4, "disagree": 0}, "on_each_pair's_order": {"agree": 5, "disagree": 0, "too_close_to_tell": 1}, "mean_difference": 0.125, "mean_absolute_difference_as_percent_of_the_mean_size": 7.3, "mean_absolute_difference_in_changes_between_members_as_percent_of_their_mean_size": 5.7}, "CCSD(T) against ωB97M-V": {"on_each_member's_sign": {"agree": 4, "disagree": 0}, "on_each_pair's_order": {"agree": 5, "disagree": 0, "too_close_to_tell": 1}, "mean_difference": 0.0575, "mean_absolute_difference_as_percent_of_the_mean_size": 3.3, "mean_absolute_difference_in_changes_between_members_as_percent_of_their_mean_size": 2.0}}}, {"quantity": "the threshold at 0 K of dissociative ionisation, in eV", "methods_and_checks": ["A threshold is the least energy that an electron has to bring for the parts at rest, with no barrier or resonance calculated, and a negative one means that the step gives out energy. Single points in PySCF, in a triple-zeta basis with diffuse functions (quadruple zeta for CCSD(T)), on ωB97X-D3(BJ) structures, with a shared spin–orbit shift and, unless the value is vertical, zero-point energy. A member may never have been made. Each ion has the lowest form that any start reached. Other isomers weren't searched for, and may lie lower. The check that follows covers only the members that are marked as within it. On 16 measured thresholds of dissociative ionisation (of halomethanes, three hydrides and three carbonyls), ωB97M-V is off by a mean of 0.25 eV (2.1%), which passes the limit of 3% that was set beforehand, as do its trends."], "members": [{"member": "e⁻ + TeH(vinyl) → Te(vinyl)⁺ + H + 2 e⁻ (X = H)", "ωB97M-V": 10.9, "PBE0-D3(BJ)": 10.79, "r²SCAN-D4": 10.77, "B2GP-PLYP-D3(BJ)": 10.78, "CCSD(T)": 10.93}, {"member": "e⁻ + TeMe(vinyl) → Te(vinyl)⁺ + CH3 + 2 e⁻ (X = Me)", "ωB97M-V": 10.47, "PBE0-D3(BJ)": 10.42, "r²SCAN-D4": 10.22, "B2GP-PLYP-D3(BJ)": 10.37, "CCSD(T)": 10.48}, {"member": "e⁻ + Te(vinyl)2 → Te(vinyl)⁺ + C2H3 + 2 e⁻ (X = vinyl, vinyl)", "ωB97M-V": 10.84, "PBE0-D3(BJ)": 10.79, "r²SCAN-D4": 10.6, "B2GP-PLYP-D3(BJ)": 10.82, "CCSD(T)": 10.87}, {"member": "e⁻ + Te(vinyl)Cl → Te(vinyl)⁺ + Cl + 2 e⁻ (X = Cl)", "ωB97M-V": 10.84, "PBE0-D3(BJ)": 10.83, "r²SCAN-D4": 10.78, "B2GP-PLYP-D3(BJ)": 10.75, "CCSD(T)": 10.84}], "agreement": {"margin": 0.05, "all methods": {"on_each_member's_sign": {"agree": 4, "disagree": 0}, "on_each_pair's_order": {"agree": 3, "disagree": 1, "too_close_to_tell": 2}}, "PBE0-D3(BJ) against ωB97M-V": {"on_each_member's_sign": {"agree": 4, "disagree": 0}, "on_each_pair's_order": {"agree": 3, "disagree": 0, "too_close_to_tell": 3}, "mean_difference": -0.055, "mean_absolute_difference_as_percent_of_the_mean_size": 0.5, "mean_absolute_difference_in_changes_between_members_as_percent_of_their_mean_size": 23.3}, "r²SCAN-D4 against ωB97M-V": {"on_each_member's_sign": {"agree": 4, "disagree": 0}, "on_each_pair's_order": {"agree": 4, "disagree": 0, "too_close_to_tell": 2}, "mean_difference": -0.17, "mean_absolute_difference_as_percent_of_the_mean_size": 1.6, "mean_absolute_difference_in_changes_between_members_as_percent_of_their_mean_size": 52.7}, "B2GP-PLYP-D3(BJ) against ωB97M-V": {"on_each_member's_sign": {"agree": 4, "disagree": 0}, "on_each_pair's_order": {"agree": 3, "disagree": 0, "too_close_to_tell": 3}, "mean_difference": -0.0825, "mean_absolute_difference_as_percent_of_the_mean_size": 0.8, "mean_absolute_difference_in_changes_between_members_as_percent_of_their_mean_size": 24.0}, "CCSD(T) against ωB97M-V": {"on_each_member's_sign": {"agree": 4, "disagree": 0}, "on_each_pair's_order": {"agree": 5, "disagree": 0, "too_close_to_tell": 1}, "mean_difference": 0.0175, "mean_absolute_difference_as_percent_of_the_mean_size": 0.2, "mean_absolute_difference_in_changes_between_members_as_percent_of_their_mean_size": 8.5}}}, {"quantity": "the threshold at 0 K of dissociative attachment, with the electron on what remains, in eV", "methods_and_checks": ["A threshold is the least energy that an electron has to bring for the parts at rest, with no barrier or resonance calculated, and a negative one means that the step gives out energy. Single points in PySCF, in a triple-zeta basis with diffuse functions (quadruple zeta for CCSD(T)), on ωB97X-D3(BJ) structures, with a shared spin–orbit shift and, unless the value is vertical, zero-point energy. A member may never have been made. Each ion has the lowest form that any start reached. Other isomers weren't searched for, and may lie lower. Thresholds of attachment aren't checked against measurements."], "members": [{"member": "e⁻ + TeH(vinyl) → Te(vinyl)⁻ + H (X = H)", "ωB97M-V": 0.74, "PBE0-D3(BJ)": 0.69, "r²SCAN-D4": 0.69, "B2GP-PLYP-D3(BJ)": 0.68, "CCSD(T)": 0.71}, {"member": "e⁻ + TeMe(vinyl) → Te(vinyl)⁻ + CH3 (X = Me)", "ωB97M-V": 0.31, "PBE0-D3(BJ)": 0.32, "r²SCAN-D4": 0.13, "B2GP-PLYP-D3(BJ)": 0.28, "CCSD(T)": 0.26}, {"member": "e⁻ + Te(vinyl)2 → Te(vinyl)⁻ + C2H3 (X = vinyl, vinyl)", "ωB97M-V": 0.68, "PBE0-D3(BJ)": 0.69, "r²SCAN-D4": 0.51, "B2GP-PLYP-D3(BJ)": 0.73, "CCSD(T)": 0.65}, {"member": "e⁻ + Te(vinyl)Cl → Te(vinyl)⁻ + Cl (X = Cl)", "ωB97M-V": 0.69, "PBE0-D3(BJ)": 0.73, "r²SCAN-D4": 0.7, "B2GP-PLYP-D3(BJ)": 0.65, "CCSD(T)": 0.62}], "agreement": {"margin": 0.05, "all methods": {"on_each_member's_sign": {"agree": 4, "disagree": 0}, "on_each_pair's_order": {"agree": 3, "disagree": 1, "too_close_to_tell": 2}}, "PBE0-D3(BJ) against ωB97M-V": {"on_each_member's_sign": {"agree": 4, "disagree": 0}, "on_each_pair's_order": {"agree": 3, "disagree": 0, "too_close_to_tell": 3}, "mean_difference": 0.0025, "mean_absolute_difference_as_percent_of_the_mean_size": 4.5, "mean_absolute_difference_in_changes_between_members_as_percent_of_their_mean_size": 20.8}, "r²SCAN-D4 against ωB97M-V": {"on_each_member's_sign": {"agree": 4, "disagree": 0}, "on_each_pair's_order": {"agree": 4, "disagree": 0, "too_close_to_tell": 2}, "mean_difference": -0.0975, "mean_absolute_difference_as_percent_of_the_mean_size": 16.9, "mean_absolute_difference_in_changes_between_members_as_percent_of_their_mean_size": 53.1}, "B2GP-PLYP-D3(BJ) against ωB97M-V": {"on_each_member's_sign": {"agree": 4, "disagree": 0}, "on_each_pair's_order": {"agree": 3, "disagree": 0, "too_close_to_tell": 3}, "mean_difference": -0.02, "mean_absolute_difference_as_percent_of_the_mean_size": 7.4, "mean_absolute_difference_in_changes_between_members_as_percent_of_their_mean_size": 26.2}, "CCSD(T) against ωB97M-V": {"on_each_member's_sign": {"agree": 4, "disagree": 0}, "on_each_pair's_order": {"agree": 4, "disagree": 0, "too_close_to_tell": 2}, "mean_difference": -0.045, "mean_absolute_difference_as_percent_of_the_mean_size": 7.4, "mean_absolute_difference_in_changes_between_members_as_percent_of_their_mean_size": 10.8}}}]}